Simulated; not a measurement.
{"formula": "AgAlSnS4", "space_group": "Imma", "property": "Mössbauer parameters", "of": {"nucleus": "119Sn"}, "method": {"name": "r²SCAN", "program": "dft", "known_error": "In our tests its isomer shifts missed 27 measured ones by 0.12 mm/s on average, and its splittings were typically a quarter off, and too large for tin(II)."}, "notes": ["The parameters are for atoms at rest. Velocities are for the γ ray of 23.87 keV. The splitting has the sign of eQVzz, for the excited level's tabulated quadrupole moment Q of −132 mb (Stone, IAEA, INDC(NDS)-0833, 2021).", "The isomer shift is against CaSnO₃ or SnO₂, from the density at the nucleus by a straight line that is fitted to the measured shifts of 27 sites. How well it ranks similar crystals hasn't been tested.", "Spin–orbit coupling is left out, which can move the gradients at and beside Sn. In our tests it moved some heavy elements' by next to nothing, and Bi's in Bi₂Se₃ by over half.", "The remaining notes are on the crystal's structure and ground state.", "r²SCAN puts Cu's and Ag's filled d levels too high, so such a compound's gap is typically 0.6 to 1.1 eV too narrow, and can close."], "values": {"sites": {"Sn": {"isomer_shift_mm_per_s": 1.19, "quadrupole_splitting_mm_per_s": 0.3, "Vzz_1e21_V_per_m2": -3.5, "asymmetry": 0.51, "Vzz_axis": "at 24° to its shortest bond (to S)"}}}, "structure": {"cell": {"a": 7.29, "b": 7.561, "c": 10.482}, "sites": [["Ag", "4e", 0, 0.25, 0.6427], ["Al", "4c", 0.25, 0.25, 0.25], ["Sn", "4a", 0, 0, 0], ["S", "8h", 0, 0.0339, 0.243], ["S", "8i", 0.24, 0.25, 0.015]], "relaxed_in": "r²SCAN", "starting_structure": "a calculated one from the Alexandria database"}, "ground_state": {"method": "r²SCAN", "program": "dft", "energy_above_hull_meV_per_atom": 17, "magnetic_order": "none"}, "notes_on_the_results": {"notes": ["By Löwdin's projections, Sn's valence shell holds 1.19 s and 1.95 p electrons, of which the p orbital along the axis of Vzz holds 0.66 electrons, and the two across it 0.65 each on average. These counts move charge from anions to cations, so they compare only between sites with like neighbours, and to about 0.03 electron. In our tests an imbalance of under 0.2 electron followed the gradient poorly. In a few test crystals an s electron was worth about +3.6 mm/s of shift, and a p electron −0.4."]}, "run_times": {"this_property": ["r²SCAN single point with electric field gradients (14 atoms, 5×5×5 k-mesh): 9 s on 4 vCPUs (AMD EPYC).", "r²SCAN single point (14 atoms, 5×5×5 k-mesh): 20 s on 4 vCPUs (AMD EPYC).", "Together these used 1.9 vCPU-minutes."]}}